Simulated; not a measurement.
{"formula": "Mn23FeO32", "space_group": "P-1", "property": "effective masses", "method": {"name": "r²SCAN+U without spin–orbit coupling or phonons, as the bare bands' conductivity masses, averaged over each edge's carriers at 300 K", "program": "The DFT code and BoltzTraP2 26.3.1"}, "notes": ["A carrier's mass is the harmonic mean over directions.", "The distance to the next band is the least at one k-point, among the states within 0.1 eV of the edge.", "A density-of-states mass is that of one band with both spins which would hold as many carriers.", "The moments are held in their order, which a real crystal may have lost at 300 K. Another order, even of nearly the same energy, can halve or double a heavy mass.", "The calculated cell is nearly 4 copies of a smaller one. That folds the bands, so the next band can be the same one, brought from another wavevector.", "These masses can depend strongly on the U, and with the same U two codes differed by a quarter in one of our tests. Real carriers in such a crystal may hop as small polarons, which are left out.", "The remaining notes are on the crystal's structure and ground state.", "In our tests on oxides, the gap in r²SCAN with a U missed measured ones by 0.5 eV on average, and was about as often too wide as too narrow.", "r²SCAN+U can choose the wrong magnetic order, or give one to a crystal that really has none."], "caution": "Some of these results are doubtful; see the notes after them.", "structure": {"cell": {"a": 6.258, "b": 10.276, "c": 10.28, "alpha": 105.17, "beta": 94.78, "gamma": 94.48}, "sites": [["Mn", "1a", 0, 0, 0], ["Mn", "1e", 0.5, 0.5, 0], ["Mn", "1f", 0.5, 0, 0.5], ["Mn", "2i", 0.0014, 0.5645, 0.1872], ["Mn", "2i", 0.0019, 0.9382, 0.312], ["Mn", "2i", 0.0066, 0.7477, 0.7478], ["Mn", "2i", 0.2442, 0.2508, 0.5038], ["Mn", "2i", 0.2489, 0.2501, 0.0008], ["Mn", "2i", 0.2516, 0.7507, -0.0009], ["Mn", "2i", 0.2548, 0.7507, 0.4994], ["Mn", "2i", 0.4913, 0.4357, 0.3138], ["Mn", "2i", 0.4989, 0.2504, 0.7513], ["Mn", "2i", 0.5013, 0.9373, 0.8115], ["Fe", "1g", 0, 0.5, 0.5], ["O", "2i", 0.0054, 0.1294, 0.8937], ["O", "2i", 0.0046, 0.1438, 0.3794], ["O", "2i", 0.01, 0.6425, 0.8769], ["O", "2i", 0.012, 0.6327, 0.3905], ["O", "2i", 0.2139, 0.3729, 0.3862], ["O", "2i", 0.2263, 0.1296, 0.1163], ["O", "2i", 0.229, 0.8651, 0.8777], ["O", "2i", 0.2395, 0.6311, 0.6159], ["O", "2i", 0.2708, 0.135, 0.6232], ["O", "2i", 0.2718, 0.372, 0.8864], ["O", "2i", 0.2733, 0.6356, 0.1205], ["O", "2i", 0.2743, 0.8723, 0.3847], ["O", "2i", 0.4888, 0.3574, 0.6231], ["O", "2i", 0.4902, 0.3723, 0.1082], ["O", "2i", 0.4945, 0.8571, 0.1203], ["O", "2i", 0.4991, 0.8703, 0.6062]], "relaxed_in": "r²SCAN+U (U = 1.7 eV on Mn and 2.5 eV on Fe)", "starting_structure": "a calculated one from the Materials Project"}, "values": {"electron_mass_mₑ": 1.6, "electron_masses_by_direction_mₑ": {"at 21° from [101]": 0.97, "at 19° from [11−1]": 1.5, "at 18° from [1−1−1]": 7.0}, "electron_density_of_states_mass_mₑ": 2.1, "effective_density_of_conduction_states_at_300_K_per_cm3": 7.9e+19, "distance_to_the_next_conduction_band_of_its_spin_eV": 0.09, "distance_to_the_conduction_bottom_of_the_other_spin_eV": 0.03, "hole_mass_mₑ": 3.8, "hole_masses_by_direction_mₑ": {"at 23° from a": 1.8, "at 4° from [111]": 4.6, "at 3° from [01−1]": 40}, "hole_density_of_states_mass_mₑ": 3.0, "effective_density_of_valence_states_at_300_K_per_cm3": 1.3e+20, "distance_to_the_next_valence_band_of_its_spin_eV": 0.03, "distance_to_the_valence_top_of_the_other_spin_eV": 0.24}, "ground_state": {"method": "r²SCAN+U", "program": "dft", "energy_above_hull_meV_per_atom": 3, "magnetic_order": "ferrimagnetic"}, "notes_on_the_results": {"notes": ["The gap of these bands, 1.25 eV, is well under HSE06's, 2.55, but HSE06 can overstate the gaps of such compounds, so either may be the nearer.", "The remaining notes are on the crystal's structure and ground state.", "In its magnetic order, a distortion shifts atoms by up to 0.01 Å, which is averaged out in the structure that is given."], "on_the_method": {"known_error": "We have no test on magnets or on bands as narrow as its holes', whose masses depend strongly on the functional and the U, and whose real carriers often hop as small polarons."}}, "run_times": {"this_property": ["r²SCAN+U single point with band energies, 10 runs (56 atoms, 90 k-points, spin-polarised): from 1.7 min (bands at 1 k-point) to 17 min (bands at 160 k-points) on 16 vCPUs, summing to 85 min.", "BoltzTraP2, band interpolation and Boltzmann transport (56 atoms, 21 bands, 569 irreducible k-points): 8 s on 4 vCPUs (AMD EPYC).", "Together these used 23 vCPU-hours."]}}